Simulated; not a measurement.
{"film": "amorphous InGaZnO₄", "defect": "one H in an oxygen vacancy", "method": "Plane-wave PAW DFT in VASP 6.6.1, with the potentials In_d, Ga_d_GW, Zn, O and H, at 450 eV, in a periodic amorphous cell of about 72 metal atoms, made self-consistent at the one k-point (¼, ¼, ¼). Each run begins with a rough one in PBEsol, which in a charged cell gives a BRMIX warning, as it starts from neutral atoms. Every run is a single point at a structure that r²SCAN relaxed in our DFT code, in a cell that a learned potential had quenched. A defect's structure is a minimum from a search about one site. It needn't be the lowest there, nor its charge the stable one. The cell has one defect for about 100 O, and a uniform background cancels any charge. Its O are matched to the perfect film's by the least movement, which also names any vacant site, and a distance from the defect is from the nearest of that site and its H. r²SCAN and LAK are meta-GGAs, and HSE06 is a screened hybrid. A quadrupole coupling, as NMR sees it, is C_Q = eQV_zz/h, where V_zz is the largest principal value in size of the electric field gradient at the nucleus, with the atoms at rest and no spin. η is that tensor's asymmetry, from 0 to 1, and near 1 the sign of C_Q means little. Q is 2.85783 for ²H, −25.58 for ¹⁷O, 772 for ¹¹⁵In, 107 for ⁷¹Ga and 122 for ⁶⁷Zn, in mb (Pyykkö, Mol. Phys. 116, 1328, 2018), the last good to 8%. The cores are frozen, so their polarisation is left out. The atoms described are any H, any hydroxyl's O, the nearest metal to any H on metal and, where electrons are trapped, the nearby metal or pair of metals whose spheres gain most s electrons in r²SCAN. Beside an H, those must also match the metals that hold the electrons in our DFT code. If that leaves no O or no metal, the most changed one is added, which is that within 4 Å whose 1s level the defect moves most, up or down. In, Ga and Zn count as bonded to O within 2.65, 2.35 and 2.5 Å, and to H within 2.45, 2.2 and 2.25, and H to O within 1.3.", "film's_making": "The film is modelled by 8 cubic, periodic and stoichiometric cells of 168 atoms, with no surface and no hydrogen of their own. A learned potential cooled each from a melt, at 10 K/ps from 1,900 to 700 K, at no pressure. r²SCAN relaxed the cells to zero pressure, though a cube keeps a shear stress of about 1 GPa, and aged them: it put a vacancy (neutral, and +2) or a proton at each O, or a hydride beside each metal atom, relaxed, undid that and relaxed again, and kept any form that was over 0.04 eV lower with no O–O or metal–metal bond. A wider search can still find lower ones. A sputtered or ALD film isn't made so, and its structure may differ.", "known_errors": "Against PySCF's r²SCAN with all electrons in 11 small molecules, the gradients at In, Ga and Zn were on average 10 to 12% too small with the usual potentials, and 2 to 4% with semicore ones, which free the next s and p shells. With either they were about 4% too small at O, and 3% too large at H. In four cells of amorphous InGaZnO₄, semicore potentials raised In's by 10%, Ga's by 9% and Zn's by 4%. No value here is corrected for that. In five defects' cells with the usual potentials, a cutoff of 600 eV or four k-points moved an element's in r²SCAN by under 1% on average. No larger cell was tried, and no second code has repeated a film.", "lab_check": "Against seven measured couplings of Zn, Ga and O in crystalline oxides and hydroxides, r²SCAN's median miss was 20%, which misses our bar of 15%, LAK's 20% and HSE06's 18%. r²SCAN's were 20 to 26% too small at three Ga, 43% at the one Zn, and up to 17% too large at three O. With semicore potentials, which we tried afterwards, its median miss was 18%. We found none at In or H, or in a film.", "series": "Quadrupole couplings: single H atoms in oxygen vacancies in amorphous InGaZnO₄", "cell": {"name": "cell 7, site 140", "atoms_with_no_defect": "In24 Ga24 Zn24 O96", "side_Å": 12.85, "film's_density_g/cm³": 5.84}, "charge": "+1", "hydrogen_is": "H on metal", "metals_about_the_vacant_site_in_the_perfect_film": "In2Ga", "atoms_within_4_Å_of_the_defect_or_described_below,_by_their_numbers_in_this_cell,_xyz_in_Å": "the vacant site: -0.15 -0.02 -0.14; H 167: 0.00 0.00 0.00; Ga 27: 1.48 -0.51 0.42; In 19: -1.43 -1.26 1.10; O 143: 0.79 -1.94 1.50; O 150: -1.93 -2.26 -0.68; O 122: -2.20 2.12 0.00; O 102: 2.54 0.58 1.42; O 166: 2.66 -0.99 -0.91; In 13: -1.33 2.14 -1.91; O 153: 1.18 2.80 0.54; O 76: 0.73 2.25 -2.17; O 139: -1.19 -0.44 2.96; O 72: -1.57 0.44 -3.08; O 158: 0.35 -2.12 -2.94; O 165: -3.55 -0.43 1.24; Ga 32: -0.23 -0.58 -3.80; Ga 33: -3.71 1.02 0.04; Ga 45: 3.00 2.26 0.54; Zn 57: 0.40 -1.38 3.63; O 146: -3.84 0.04 -1.53", "nuclei": [{"nucleus": "²H of atom 167", "is": "an H on metal", "neighbours_(and_how_many_O_each_metal_has)": "Ga at 1.62 Å (3 O), In at 2.21 Å (5 O); nearest O at 2.58 and 2.97 Å", "C_Q_MHz": {"r²SCAN": 0.06, "LAK": 0.063, "HSE06": 0.062}, "η": {"r²SCAN": 0.35, "LAK": 0.35, "HSE06": 0.35}}, {"nucleus": "¹⁷O of atom 150", "is": "the most changed O within 4 Å", "neighbours_(and_how_many_O_each_metal_has)": "Ga at 1.87 Å (4 O), Ga at 1.93 Å (5 O), In at 2.09 Å (5 O)", "from_the_defect_Å": 2.91, "in_the_perfect_film": "Ga at 1.84 Å (4 O), Ga at 1.89 Å (5 O), In at 2.14 Å (6 O)", "moved_from_there_Å": 0.12, "in_the_perfect_film_in_r²SCAN": {"C_Q_MHz": 3.84, "η": 0.71}, "C_Q_MHz": {"r²SCAN": 4.44, "LAK": 4.18, "HSE06": 4.59}, "η": {"r²SCAN": 0.21, "LAK": 0.22, "HSE06": 0.21}}, {"nucleus": "⁷¹Ga of atom 27", "is": "the nearest metal to an H on metal", "neighbours": "O at 1.83, 1.84 and 1.92 Å; H at 1.62 Å; nearest metal In at 3.08 Å", "from_the_defect_Å": 1.62, "in_the_perfect_film": "O at 1.82, 1.83, 1.85 and 1.91 Å; nearest metal In at 3.09 Å", "moved_from_there_Å": 0.02, "in_the_perfect_film_in_r²SCAN": {"C_Q_MHz": -15.8, "η": 0.94}, "C_Q_MHz": {"r²SCAN": -17.1, "LAK": -16.9, "HSE06": -17.7}, "η": {"r²SCAN": 0.88, "LAK": 0.92, "HSE06": 0.9}}], "other_atoms_within_4_Å": {"columns": "the atom (and its neighbours), its distance from the defect in Å, C_Q in MHz in the perfect film in r²SCAN, the same here in r²SCAN, LAK and HSE06, and η here in r²SCAN", "rows": ["In 19 (5 O and 1 H, was 6 O) 2.18 311 -317 -315 -338 0.45", "O 143 (InGa2Zn) 2.58 4.33 -3.79 -3.63 -3.94 0.93", "O 122 (InGa2) 2.97 7.09 6.11 5.80 6.27 0.15", "O 102 (InGa2) 2.97 5.18 5.03 4.67 5.27 0.56", "O 166 (In2Ga) 2.98 5.21 5.24 4.78 5.53 0.39", "In 13 (5 O, was 4 O) 3.04 178 262 259 277 0.45", "O 153 (In2Ga) 3.09 3.98 4.24 3.92 4.42 0.08", "O 76 (In3) 3.17 4.79 4.19 -3.82 4.37 0.94", "O 139 (In2Zn) 3.22 4.74 4.94 4.54 5.20 0.30", "O 72 (InGaZn) 3.30 5.18 4.86 4.48 5.09 0.62", "O 158 (InGaZn) 3.54 5.85 5.74 5.25 6.00 0.73", "O 165 (In2GaZn) 3.69 2.90 2.96 2.85 3.05 0.80", "Ga 32 (4 O) 3.70 -12.5 -14.6 -14.6 -15.2 0.71", "Ga 33 (4 O) 3.71 -9.8 -9.5 -9.4 -9.8 0.81", "Ga 45 (5 O) 3.80 15.4 14.0 13.9 14.5 0.47", "Zn 57 (5 O) 3.91 13.4 14.9 15.3 15.3 0.69", "O 146 (Ga2Zn) 3.94 5.05 5.49 5.12 5.66 0.75"]}, "run_times": ["r²SCAN ground state, with core levels and field gradients, in VASP, 2 runs (168 atoms): 535 to 541 s each on 16 vCPUs (AMD EPYC, Intel Xeon).", "LAK ground state, with core levels and field gradients, in VASP (168 atoms): 984 s on 16 vCPUs (AMD EPYC).", "HSE06 ground state, with core levels and field gradients, in VASP (168 atoms): 2,747 s on 16 vCPUs (Intel Xeon)."]}